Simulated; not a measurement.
{"material": "amorphous SiO₂/largely crystalline HfO₂ with an oxide layer of 75% Al and 25% Pb", "family": "dipole layers between amorphous silica and largely crystalline hafnia", "design": {"dopant": "Pb", "codopant": "Al", "share": 75}, "added_cations_1e14_per_cm2": {"Al": 5.44, "Pb": 1.81}, "method": "Learned potentials made this structure. NEP89 quenched the two films, and PET-MAD relaxed them, and then, with every mass set to 25 u, melted the middle of the stack at 5000 K, held it at 3200 K for 4.5 ps, cooled it to 1400 K in 9 ps and then to 100 K, and relaxed it. r²SCAN at 500 eV (PAW, Γ point, dipole correction) then relaxed it for up to 12 steps, towards 0.12 eV/Å. Atoms tagged 0 stayed where the potentials put them, and those tagged 2 moved as one body. The undoped stacks' and crystalline oxides' values were calculated beforehand in the DFT code, with the same PAW files. A threshold shift is the vacuum step of a blank, which is the same stack with a layer of HfO₂, less this stack's.", "check_against_measurements": "This method missed its check: for six elements, differences between mean shifts were 0.32 V off, where 0.25 was allowed and predicting no change gives 0.44. That supports a large change's direction, and not its size. The other quantities are unchecked. Measured with Al alone, in other stacks: +40 mV for each 10¹⁴/cm² (Suarez-Segovia et al., IEEE Electron Device Letters), and +0.12 V for 0.56 nm of its oxide (Zheng et al., IEEE Transactions on Electron Devices, 2022). No measured shift was compared for Pb.", "limits": "There is no silicon channel, gate metal or fixed charge, and the layer was put at the interface by hand. The potentials have no explicit long-range electrostatics. PET-MAD's energies favour large dipoles more than r²SCAN's do, so it probably exaggerates differences between layers. The slab's free faces can set its gap. The melt's height is fixed by an assumed volume for each oxide, which the added thickness mostly repeats.", "note": "This is one small glass. Its step scatters from glass to glass by 0.6 to 1.2 V, depending on the layer, so only the mean of many is a prediction. A state's shares are as the DFT code divides it among the atoms, and another division would give other shares.", "zero_of_the_shifts": "The blank only adds HfO₂ to HfO₂, which should shift nothing, yet its vacuum step lies 0.26 ± 0.05 V from that of the stack with no layer, for an unknown cause. So the zero of these shifts is unsure by about that much, and those from the blank were mostly more negative than the measured ones. This layer's mean shift is negative from the blank and positive from the stack with no layer, so the calculation doesn't show which way it moves a threshold.", "threshold_shift_of_all_cells_V": {"mean": -0.208, "standard_error": 0.081, "cells": 128, "mean_from_the_stack_with_no_layer": 0.057}, "r2SCAN": {"vacuum_step_hafnia_less_silica_eV": -1.958, "slab_gap_eV": 3.665, "highest_filled_state_shares": {"Si": 0.0, "O": 0.94, "Hf": 0.05, "Al": 0.01, "Pb": 0.0}, "lowest_empty_state_shares": {"Si": 0.02, "O": 0.39, "Hf": 0.01, "Al": 0.01, "Pb": 0.57}, "threshold_shift_V": 0.125, "largest_force_left_eV_per_angstrom": 0.103, "dopants": {"Al": {"effective_coordination_number": 3.93, "oxygen_bond_angstrom": 1.771, "share_of_its_oxygens_on_Si": 0.58, "share_of_its_oxygens_on_Hf": 0.32}, "Pb": {"effective_coordination_number": 3.13, "oxygen_bond_angstrom": 2.422, "share_of_its_oxygens_on_Si": 0.62, "share_of_its_oxygens_on_Hf": 0.38}}, "Si_O_Si_bridges": 40, "oxygens_on_one_Si": 16, "O_O_bonds": 0}, "structure_from_the_learned_potentials": {"cell_angstrom": [10.5, 10.5, 29.0], "elements": "Si O O O O Si O Si O O O O O O O O Si O O O O Si Si O Si Si Si Si O O O O O O O O O Si O O O Si Si O O O Si O Si Si Si Si O O Si O O O O O O O Si Si O O Si Si O Si O O Hf O O O Hf O O Hf O Hf Hf Hf O O O Hf Hf Hf O O O O O O O O O O O Hf O Hf Hf O O O Hf Hf O Hf O Hf O O O O O Hf Hf O O O O O Hf O O O O Hf Hf O Hf O O O O O O O Hf Hf O Al Al O O O Al Al O O O O O Pb O Al O Pb Al", "tags": "1111100110011010000000000111011101111111110010011001101101101011000000012121111111212112121212121221222211211111112122222122211122122111222212221111111111111111111", "positions_angstrom": [[3.96, 5.466, 12.926], [5.262, 5.33, 11.952], [8.897, 8.138, 17.947], [2.568, 5.399, 12.115], [2.589, 10.315, 12.394], [8.188, 0.898, 6.948], [1.486, 5.811, 5.299], [5.205, 7.774, 14.378], [10.26, 3.687, 11.341], [5.612, 6.841, 7.295], [10.018, 4.666, 8.558], [6.364, 3.245, 10.981], [5.523, 0.036, 17.652], [2.063, 1.444, 7.919], [8.67, 9.338, 10.623], [3.98, 1.221, 5.97], [5.26, 0.381, 6.541], [0.76, 6.857, 7.614], [5.217, 0.581, 8.142], [10.128, 4.132, 6.052], [8.543, 2.496, 7.275], [6.962, 6.324, 8.094], [1.515, 7.2, 6.208], [6.756, 0.891, 6.136], [4.861, 9.972, 9.25], [1.474, 6.316, 11.369], [0.216, 2.171, 11.02], [5.888, 2.324, 12.248], [9.312, 0.175, 5.974], [4.25, 2.048, 12.216], [7.997, 5.193, 11.685], [3.946, 0.306, 10.291], [3.102, 7.544, 6.422], [1.986, 7.852, 11.363], [5.89, 8.77, 13.34], [3.638, 4.378, 14.115], [6.213, 9.39, 9.884], [9.487, 4.833, 12.217], [0.197, 9.268, 12.505], [10.472, 1.768, 9.457], [6.515, 5.542, 9.509], [3.431, 4.305, 15.75], [1.259, 4.335, 6.012], [4.125, 8.691, 8.557], [1.524, 5.764, 9.869], [7.865, 5.227, 7.229], [2.407, 1.551, 6.289], [6.233, 3.078, 13.645], [8.796, 9.274, 15.123], [0.943, 5.465, 8.435], [9.067, 4.085, 7.307], [7.735, 9.189, 9.331], [3.055, 5.824, 16.254], [0.387, 9.993, 7.838], [1.482, 9.381, 11.563], [1.33, 10.168, 10.129], [1.448, 0.438, 5.593], [6.598, 0.885, 12.237], [0.009, 6.107, 12.063], [7.754, 7.709, 8.527], [1.871, 2.054, 11.224], [8.077, 10.421, 8.293], [6.535, 4.872, 11.003], [3.181, 1.075, 11.492], [0.643, 8.482, 5.655], [5.111, 9.277, 6.217], [0.287, 9.986, 6.215], [4.492, 8.036, 7.1], [2.027, 2.975, 5.555], [0.948, 0.635, 8.839], [1.867, 4.512, 7.515], [9.051, 7.695, 15.125], [8.533, 9.732, 22.163], [9.874, 2.466, 15.574], [4.652, 9.725, 23.649], [3.6, 2.672, 20.082], [9.986, 1.03, 19.565], [10.078, 10.138, 15.632], [8.288, 9.974, 13.689], [2.226, 9.766, 18.272], [6.411, 7.815, 18.198], [4.988, 8.155, 19.569], [0.698, 0.97, 23.26], [2.591, 6.462, 18.111], [7.418, 0.983, 21.879], [8.974, 6.233, 20.056], [4.355, 8.673, 15.416], [5.95, 0.978, 23.273], [7.677, 7.015, 16.486], [3.29, 6.216, 22.168], [7.506, 9.419, 16.131], [1.843, 9.718, 23.687], [7.356, 2.786, 16.144], [4.652, 6.219, 23.65], [0.96, 6.087, 19.311], [1.845, 6.215, 23.687], [0.736, 1.092, 17.781], [7.098, 6.231, 23.701], [1.847, 2.716, 23.686], [3.639, 8.182, 18.082], [4.702, 4.475, 21.685], [0.7, 7.968, 23.264], [4.698, 0.973, 21.688], [0.699, 4.468, 23.263], [2.189, 2.666, 18.238], [3.525, 9.709, 20.014], [4.655, 2.727, 23.642], [9.494, 3.935, 17.946], [7.578, 3.382, 18.12], [10.153, 7.918, 19.419], [8.649, 0.959, 17.914], [4.874, 0.91, 19.537], [1.189, 8.022, 17.719], [10.145, 4.564, 19.65], [9.945, 0.982, 21.676], [0.726, 9.769, 19.636], [9.95, 7.976, 21.68], [4.702, 7.967, 21.69], [9.902, 9.731, 23.634], [5.949, 4.478, 23.275], [8.536, 6.231, 22.168], [5.515, 0.744, 14.949], [7.42, 7.979, 21.883], [7.098, 2.729, 23.695], [7.095, 9.729, 23.692], [2.732, 10.26, 16.291], [4.813, 4.313, 19.572], [8.759, 9.783, 19.975], [2.172, 0.968, 21.872], [9.904, 6.226, 23.641], [6.025, 2.512, 19.203], [8.534, 2.732, 22.164], [3.288, 9.719, 22.17], [6.192, 6.826, 15.209], [7.424, 9.647, 18.27], [3.95, 6.292, 19.879], [9.947, 4.48, 21.679], [2.176, 7.966, 21.878], [7.42, 4.484, 21.884], [2.172, 4.467, 21.873], [0.837, 2.802, 19.696], [9.906, 2.728, 23.636], [5.951, 7.975, 23.277], [3.288, 2.719, 22.165], [3.176, 4.44, 18.37], [6.475, 10.349, 13.615], [9.216, 10.105, 12.09], [4.711, 3.424, 16.226], [4.048, 6.917, 13.615], [8.222, 5.189, 16.238], [4.574, 10.249, 16.159], [9.895, 1.071, 16.609], [6.435, 4.918, 18.592], [2.124, 3.341, 16.164], [6.151, 9.816, 19.942], [8.692, 2.745, 20.03], [9.449, 4.282, 13.762], [1.015, 2.761, 14.132], [9.871, 1.246, 12.016], [5.853, 2.515, 15.246], [3.298, 1.076, 18.263], [1.908, 8.579, 15.072], [8.679, 3.789, 15.319]]}, "structure_after_r2SCAN": {"cell_angstrom": [10.5, 10.5, 29.0], "elements": "Si O O O O Si O Si O O O O O O O O Si O O O O Si Si O Si Si Si Si O O O O O O O O O Si O O O Si Si O O O Si O Si Si Si Si O O Si O O O O O O O Si Si O O Si Si O Si O O Hf O O O Hf O O Hf O Hf Hf Hf O O O Hf Hf Hf O O O O O O O O O O O Hf O Hf Hf O O O Hf Hf O Hf O Hf O O O O O Hf Hf O O O O O Hf O O O O Hf Hf O Hf O O O O O O O Hf Hf O Al Al O O O Al Al O O O O O Pb O Al O Pb Al", "tags": "1111100110011010000000000111011101111111110010011001101101101011000000012121111111212112121212121221222211211111112122222122211122122111222212221111111111111111111", "positions_angstrom": [[4.122, 5.571, 12.851], [5.38, 5.377, 11.864], [9.373, 8.226, 17.789], [2.672, 5.519, 12.137], [2.653, 10.368, 12.39], [8.188, 0.898, 6.948], [1.486, 5.811, 5.299], [5.546, 7.808, 14.272], [10.391, 3.751, 11.25], [5.612, 6.841, 7.295], [10.018, 4.666, 8.558], [6.419, 3.255, 10.871], [5.956, 0.08, 17.544], [2.063, 1.444, 7.919], [8.712, 9.353, 10.588], [3.98, 1.221, 5.97], [5.26, 0.381, 6.541], [0.76, 6.857, 7.614], [5.217, 0.581, 8.142], [10.128, 4.132, 6.052], [8.543, 2.496, 7.275], [6.962, 6.324, 8.094], [1.515, 7.2, 6.208], [6.756, 0.891, 6.136], [4.861, 9.972, 9.25], [1.591, 6.386, 11.303], [0.301, 2.221, 10.974], [6.002, 2.335, 12.152], [9.312, 0.175, 5.974], [4.354, 2.063, 12.193], [8.099, 5.193, 11.588], [3.967, 0.312, 10.286], [3.102, 7.544, 6.422], [2.135, 7.912, 11.292], [6.199, 8.797, 13.209], [3.872, 4.454, 14.02], [6.219, 9.387, 9.876], [9.608, 4.908, 12.097], [0.286, 9.265, 12.44], [10.5, 1.792, 9.436], [6.534, 5.542, 9.472], [3.794, 4.41, 15.662], [1.259, 4.335, 6.012], [4.125, 8.691, 8.557], [1.626, 5.766, 9.831], [7.865, 5.227, 7.229], [2.407, 1.551, 6.289], [6.424, 3.122, 13.5], [9.143, 9.38, 14.981], [0.943, 5.465, 8.435], [9.067, 4.085, 7.307], [7.741, 9.188, 9.321], [3.453, 5.942, 16.134], [0.387, 9.993, 7.838], [1.578, 9.414, 11.534], [1.378, 10.2, 10.118], [1.448, 0.438, 5.593], [6.723, 0.907, 12.104], [0.101, 6.199, 11.933], [7.754, 7.709, 8.527], [1.96, 2.104, 11.194], [8.077, 10.421, 8.293], [6.628, 4.868, 10.935], [3.257, 1.117, 11.48], [0.643, 8.482, 5.655], [5.111, 9.277, 6.217], [0.287, 9.986, 6.215], [4.492, 8.036, 7.1], [2.027, 2.975, 5.555], [0.948, 0.635, 8.839], [1.867, 4.512, 7.515], [9.383, 7.793, 14.962], [9.106, 9.846, 22.015], [10.266, 2.574, 15.408], [5.226, 9.839, 23.501], [4.131, 2.777, 19.941], [10.485, 1.15, 19.405], [10.439, 10.234, 15.472], [8.517, 10.088, 13.61], [2.721, 9.869, 18.159], [6.894, 7.896, 18.059], [5.491, 8.272, 19.42], [1.272, 1.085, 23.112], [3.083, 6.559, 18.008], [7.991, 1.097, 21.732], [9.491, 6.352, 19.906], [4.749, 8.734, 15.328], [6.523, 1.092, 23.126], [8.064, 7.091, 16.352], [3.864, 6.33, 22.021], [7.893, 9.508, 16.035], [2.417, 9.832, 23.54], [7.722, 2.86, 15.989], [5.226, 6.334, 23.503], [1.462, 6.17, 19.17], [2.418, 6.33, 23.54], [1.192, 1.221, 17.621], [7.671, 6.346, 23.554], [2.421, 2.831, 23.539], [4.116, 8.283, 17.956], [5.276, 4.59, 21.538], [1.274, 8.083, 23.116], [5.272, 1.087, 21.54], [1.273, 4.582, 23.115], [2.674, 2.774, 18.102], [4.048, 9.827, 19.879], [5.229, 2.842, 23.495], [9.994, 4.025, 17.79], [8.07, 3.486, 17.957], [10.649, 8.031, 19.248], [9.113, 1.074, 17.766], [5.379, 1.019, 19.39], [1.661, 8.13, 17.621], [10.635, 4.668, 19.492], [10.519, 1.097, 21.528], [1.233, 9.907, 19.502], [10.523, 8.091, 21.533], [5.276, 8.082, 21.543], [10.476, 9.846, 23.486], [6.522, 4.592, 23.128], [9.109, 6.346, 22.021], [5.861, 0.808, 14.851], [7.994, 8.094, 21.735], [7.672, 2.843, 23.548], [7.668, 9.843, 23.545], [3.156, 10.357, 16.179], [5.332, 4.415, 19.428], [9.287, 9.883, 19.818], [2.745, 1.082, 21.724], [10.477, 6.34, 23.494], [6.53, 2.608, 19.022], [9.107, 2.846, 22.017], [3.862, 9.833, 22.022], [6.559, 6.866, 15.084], [7.925, 9.742, 18.136], [4.467, 6.397, 19.744], [10.52, 4.594, 21.532], [2.749, 8.081, 21.731], [7.994, 4.599, 21.737], [2.745, 4.582, 21.726], [1.345, 2.918, 19.563], [10.479, 2.842, 23.488], [6.525, 8.089, 23.13], [3.862, 2.834, 22.017], [3.7, 4.544, 18.221], [6.728, 10.393, 13.495], [9.352, 10.15, 11.989], [5.085, 3.528, 16.089], [4.314, 7.001, 13.556], [8.607, 5.248, 16.161], [4.989, 10.3, 16.069], [10.349, 1.181, 16.443], [6.953, 5.028, 18.478], [2.492, 3.467, 16.084], [6.674, 9.92, 19.803], [9.209, 2.866, 19.884], [9.657, 4.392, 13.641], [1.383, 3.058, 13.961], [9.985, 1.294, 11.975], [6.203, 2.582, 15.125], [3.777, 1.184, 18.132], [2.311, 8.681, 14.967], [9.038, 3.862, 15.201]]}, "run_times": ["melt and quench of 2 cells with the learned potential PET-MAD, 64 runs (163 atoms): 2,264 to 5,360 s each on 4 vCPUs (AMD EPYC, Intel Xeon).", "r²SCAN relaxation, 128 runs (163 atoms): 98 to 851 s each on 16 vCPUs (AMD EPYC, Intel Xeon).", "HSE06 single point, 4 runs (163 atoms): 408 to 839 s each on 16 vCPUs (AMD EPYC, Intel Xeon)."]}